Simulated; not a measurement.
{"formula": "RbI3", "space_group": "Pnma", "property": "spin–orbit splittings at the band edges", "method": {"name": "r²SCAN with spin–orbit coupling", "program": "dft", "known_error": "In our tests on 11 semiconductors with no atom heavier than tellurium, r²SCAN's split-off energies were typically 5% under the measured ones (in Carrier and Wei, arXiv:cond-mat/0403409), while its gaps are usually too narrow, and its spin splittings have had only one test against measurement (Sakano et al., arXiv:1205.3005)."}, "notes": ["The bands, and so the gap, were made self-consistent with spin–orbit coupling, with no atom moved.", "The crystal has an inversion, which with time reversal keeps every level twofold, so no band's spins are split.", "Coordinates of k are in the reciprocal axes of the conventional cell.", "The remaining notes are on the crystal's structure and ground state.", "The gap of a halide in r²SCAN+rVV10 is typically 25 to 35% too narrow, by our tests.", "With spin–orbit coupling a gap in r²SCAN+rVV10 is usually too narrow, so it needn't be nearer the real one than the gap without."], "structure": {"cell": {"a": 10.742, "b": 6.556, "c": 9.73}, "sites": [["Rb", "4c", 0.1695, 0.25, 0.0272], ["I", "4c", 0.1253, 0.25, 0.5443], ["I", "4c", 0.3428, 0.25, 0.3468], ["I", "4c", 0.4228, 0.25, 0.7625]], "relaxed_in": "r²SCAN+rVV10", "starting_structure": "a calculated one from the Materials Project"}, "values": {"r²SCAN_gap_without_the_coupling_eV": 1.99, "r²SCAN_gap_with_the_coupling_eV": 1.83, "valence_top_at": "near k = (0, 0.5, 0.42)", "conduction_bottom_at": "near k = (0, 0, 0.42)", "valence_spin_splitting_meV": 0, "valence_spin_splitting_coefficient_α_eV_Å": 0, "conduction_spin_splitting_meV": 0, "conduction_spin_splitting_coefficient_α_eV_Å": 0}, "ground_state": {"method": "r²SCAN+rVV10", "program": "dft", "energy_above_hull_meV_per_atom": 0, "magnetic_order": "none"}, "notes_on_the_results": {"notes": ["Without the coupling, neither edge is a threefold level that lies clear of the other bands, so no split-off energy is given."]}, "run_times": {"this_property": ["r²SCAN single point, 2 runs (16 atoms): 20 s (16 k-points) and 33 s (60 k-points) on 4 vCPUs (AMD EPYC).", "r²SCAN single point with band energies, 3 runs (16 atoms, 16 k-points): from 17 s (bands at 27 k-points) to 28 s (bands at 54 k-points) on 16 vCPUs (AMD EPYC), summing to 71 s.", "r²SCAN single point with band energies (16 atoms, 16 k-points, bands at 4 k-points): 17 s on 4 vCPUs (AMD EPYC).", "r²SCAN+SOC single point with band energies (16 atoms, 16 k-points, with a search for the band edges over many further k-points): 27 s on 16 vCPUs (AMD EPYC).", "Together these used 31 vCPU-minutes."]}}